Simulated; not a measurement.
{"formula": "Sr2Pt4Al5", "space_group": "Fmmm", "property": "optical response and colour of a metal", "method": {"name": "r²SCAN", "program": "dft", "known_error": "In our tests on 21 metals, its reflectance near 633 nm missed the measured one by 4 percentage points in the median, but by 19 to 28 in copper, TiN and AuAl₂, and in an earlier test by 38 in VN."}, "notes": ["The spectrum is that of independent particles, without local fields or spin–orbit coupling. The free electrons' damping isn't calculated, but taken as 0.1 eV. The transitions between bands are smeared by 0.1 eV, and their lifetimes, which would smooth peaks and dips, are left out.", "A reflectance is a flat surface's at normal incidence, and the colour is that of its mirror reflection in daylight. They and ε are means over polarisations. The film is free-standing and has that mean ε, and the sunlight is AM1.5G. The sphere is far smaller than the wavelength, and a value for a range is a mean over photon energy.", "The lowest plasmon is taken as the first energy at which ε₁ rises through zero with an ε₂ under 2, or under 5 if that zero is sharp. The strongest peak of energy loss can lie far higher. Over 8 eV ε₁ often grazes zero, so the plasmon can be many eV wide, and another zero could have counted. Its energy hasn't been tested against measurement."], "structure": {"cell": {"a": 5.87, "b": 11.752, "c": 13.312}, "sites": [["Sr", "8i", 0, 0, 0.3414], ["Pt", "16m", 0, 0.1491, 0.1251], ["Al", "4a", 0, 0, 0], ["Al", "8e", 0.25, 0.25, 0], ["Al", "8f", 0.25, 0.25, 0.25]], "relaxed_in": "r²SCAN", "starting_structure": "a calculated one from the Alexandria database"}, "values": {"unscreened_plasma_energy_of_free_electrons_eV": 3.35, "least_unscreened_plasma_energy_over_polarisations_eV": 2.85, "polarisation_of_plasmon_and_onset": "along b", "lowest_plasmon_eV": 12.17, "interband_onset_eV": null, "reflectance_percent": {"450 nm": 54, "550 nm": 54, "633 nm": 56, "650 nm": 57}, "permittivity_at_633_nm": {"ε1": -4.4, "ε2": 16}, "interband_ε2": {"0.5 eV": 56, "0.75 eV": 58, "1 eV": 39, "1.25 eV": 29, "1.5 eV": 28, "2 eV": 16, "3 eV": 11, "5 eV": 4.4}, "plasmonic_quality_−ε1/ε2_at_633_nm": 0.27, "colour_CIELAB": {"L*": 79, "a*": 0, "b*": 0, "C*": 0}, "sunlight_absorbed_by_an_opaque_piece_percent": 40, "daylight_through_a_10_nm_film_percent": 27, "width_of_hyperbolic_range_eV": 0.0, "absorption_of_a_small_sphere_in_water_um2_per_um3": {"400 to 700 nm": 19, "700 to 1350 nm": 5.3}, "mean_interband_ε2_from_800_to_2500_nm": 42}, "ground_state": {"method": "r²SCAN", "program": "dft", "energy_above_hull_meV_per_atom": 91, "magnetic_order": "none"}, "notes_on_the_results": {"notes": ["The free electrons' plasma energy is 3.35 eV (2.9 along a, 3.8 along b and 3.4 along c). The plasmon is given for light polarised along b, where the crystal conducts best. That polarisation's ε₁ first rises through zero at 4.50 eV, but with an ε₂ of 4.1 that is too damped to count as a plasmon. With such a loss a zero counts only if its width is under a fifth of its energy, and this one's width is 3.76 eV. The lowest zero that is sharp, or has little loss, is the plasmon at 12.17 eV.", "Up to 8 eV, the mean ε₂ of the transitions between bands has a local peak of 58 at 0.7 eV. For light polarised along b, the ε₂ of the transitions between bands is already over 1 at 0.3 eV, the lowest energy that is looked at, so no onset is given. A clear window, in which it stays under 1 just above the plasmon, is looked for only where the plasmon lies under 5 eV.", "At 633 nm, by axis, ε is −0.04 + 13i along a, −4.1 + 18i along b and −9.0 + 18i along c. Depending on the polarisation, it reflects 47% along a, 57% along b and 64% along c, a contrast of 17 points.", "The absorption of a small sphere of it in water has no strong, clear peak between 0.5 and 5 eV, but rises to 85 μm² per μm³ by 5 eV. The sphere's plasmon needs ε₁ near −3.5 and a small ε₂.", "From 4.51 eV to 6.16 eV, ε₁ is negative for one polarisation and positive for another, and that is the widest of several such stretches. But to count as hyperbolic it has to be larger in size than ε₂ in both, and no such range is 0.05 eV wide. Within that stretch it comes nearest at 5.16 eV, where ε is 0.00 + 4.0i along a, 0.78 + 4.6i along b and −2.7 + 4.7i along c."]}, "run_times": {"this_property": ["r²SCAN single point with independent-particle optics (11 atoms, 256 k-points, 128-point k-mesh for the optics, 151 bands, k·p interpolation between the k-points): 2.7 min on 4 vCPUs (Intel Xeon)."]}}